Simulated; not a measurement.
{"property": "capture of carriers at a defect's level", "host": "α-Al₂O₃", "formula": "Al2O3", "space_group": "R-3c", "defect": "La on a site of Al next to Zn on a site of Al", "symbol": "La_Al–Zn_Al", "level": "(+2/+1)", "series": ["Capture at the levels of La_Al–Zn_Al in α-Al₂O₃", "Capture at the (+2/+1) level of La_Al in α-Al₂O₃, alone and with a neighbouring defect", "Capture at the (+2/+1) level of Zn_Al in α-Al₂O₃, alone and with a neighbouring defect"], "method": "Every value is calculated by DFT, and not measured, in our plane-wave PAW DFT code. Each is under its method's name: the screened hybrid HSE06; DD-r²SCAN, which is r²SCAN with a share of 1/ε∞ = 0.322 of unscreened exact exchange; the middle-range hybrid HISS; or plain r²SCAN, whose gap is too narrow. The cell has 190 sites, on r²SCAN's lattice, with one mean-value k-point and smooth cutoffs centred on 510 eV (HSE06 and HISS) and 540 eV (DD-r²SCAN and r²SCAN). Each charge's start came from a search of many sites, shapes and spins in r²SCAN and HSE06, on an earlier build. HSE06 relaxed those starts. To find two states that a downhill path joins, one charge's structure is then given the other charge and relaxed. Each method relaxed both states at those spins, and followed each along the line through the minima, with closed shells kept unpolarised. Lower electronic states were searched for at both minima's structures, and not at the other points. The points take a looser SCF tolerance than the default, which moved a test's energy by under 0.2 meV. Where the carrier leaves its orbital on the defect, the difference of the two curves is extended as a straight line. Levels have Kumagai and Oba's correction (Phys. Rev. B 89, 195205), and count from that method's own band edges. The ions beyond the cell are added, as a second vibration that a point charge displaces, to the relaxation energies, Huang–Rhys factors, light, barriers and cross-sections. Cross-sections follow Alkauskas, Yan and Van de Walle (Phys. Rev. B 90, 075202), on each method's anharmonic curves. All take HSE06's electron–phonon coupling with the bands within 26 meV of the edge, uncorrected for the cell's charge, and a point charge's Sommerfeld factor at HSE06's harmonic mean mass. That analysis is by our own code. There is no spin–orbit coupling, dispersion term, vibrational entropy or narrowing of the gap by vibrations.", "lab_check": {"result": "This kind missed most of the marks that were set before it was compared with measurements. Only its levels passed. The figures are HSE06's, mostly for Si, Ge and GaN, and no gate oxide or silicon nitride was checked.", "levels": "Passed in HSE06 and DD-r²SCAN, and missed in the other two. 55 of 57 were found, and missed by 0.13 eV on average (10% of the gap), and by up to 0.67. DD-r²SCAN's missed by 0.13, HISS's by 0.18 and r²SCAN's by 0.28. Differences within a host missed by 0.14 eV, which is 90% of their mean size, though those over 0.2 eV had the right sign in 93% of pairs. The only three in oxides (Ga₂O₃ and ZnO) were all about 0.4 eV too shallow (34 to 71% of their depth). HSE06's gaps of GaN and AlN are 8% too narrow, and the other hybrids' 5 to 16% too wide. Oxides' gaps may be further off.", "relaxation_energies": "Missed. 20 were too large by 0.17 eV on average (53% of the measured mean), as an offset and not a factor, and the other hybrids' were larger still. In GaN about 0.07 eV of that comes from how the measured ones are defined. Changes within a host were good to 28%, and those over 0.1 eV had the right sign in 96% of pairs. Ten phonon energies were 37% too low, largely as they leave out the ions beyond the cell.", "light": "Missed. All 16 energies were too low, by 0.45 eV on average (17%; DD-r²SCAN's missed by 12% and HISS's by 11%) and by up to 1.3 in ZnO, though changes over 0.2 eV within a host all had the right sign. Ten widths in GaN were within 11% on average, but their order was unreliable.", "cross_sections": "Missed badly. 30 of 44 got a value. The 16 that release under three times their relaxation energy were off by a median factor of 10, and by up to 10⁵. The other 14 were off by a median factor of about 6,000, and by up to 10¹⁰ or more, nearly all too low, as were all 7 at attractive centres.", "barriers": "Missed. The cross-sections' own had a value for only 11, which missed by 0.02 eV on average, or as much as their size. Of the 16 classical barriers on the curves, 8 were under 0.1 eV, and the rest were 0.12 to 2.3 eV. So a high barrier or a small cross-section here doesn't show that the real capture is slow."}, "known_error": "A random sample, of 69 levels of 25 defects, was repeated in HSE06 in a cell about twice as large, at one k-point. In gaps over 2 eV the levels moved by 0.3% of the gap on average, the relaxation energies by 1.5% of their mean and the barriers by 5% of theirs. In narrower gaps those were 1.3%, 7% and 27%, the last mostly in a few cases. Cross-sections typically moved under twofold, but at worst by over 10⁵ (in Ge). By the later, fuller set of those repeats, about one in nine distances between the minima, and one in seven Huang–Rhys factors, moved by 10% or more. Searching 26 crossings in all coordinates changed their barriers by about 20% of their mean, and lowered 5 by over 0.1 eV. In a small cell, VASP's HSE06 repeated 172 sums of the two relaxation energies to 0.3% of their mean in the wider gaps, and to 0.5% in the narrower. In one more it ended in another electronic state, and was 55% higher. A barrier that rests on an extended curve is rough. Searching 61 defects again, with three times the random moves, found a lower state at 7 of their 183 stable charges (4%).", "definitions": "Q is the mass-weighted distance along the straight line from the higher charge's minimum (x = 0) to the lower's (x = 1). A charge's relaxation energy is its energy at the other's structure above its own minimum. Its phonon energy is from the cell's curvature along Q about that minimum, and its Huang–Rhys factor counts the phonons in its relaxation. A barrier on the curves is the least classical energy at which the two states meet, with the carrier at its band's edge. Tunnelling or a crossing off the line can make a real activation energy far lower, and a repulsive centre's field adds to it. Marcus's is (released − λ)²/4λ, for the mean relaxation energy λ, where the two are within twofold. A capture is inverted if it releases more than the final charge's relaxation energy. Light's energies are vertical ones, between the level and that band's edge. They're given where they lie in the gap and both charges keep the carrier on the defect, and don't show that it glows. A width is at half height, for a Gaussian. It takes one vibration along the line for all those in the cell, and so is narrower than they would give wherever soft and stiff ones both take part. A cross-section is for direct capture by many phonons alone, into one final structure, and is the coefficient over √(3kT/m), with the density-of-states mass. It leaves out capture through excited or hydrogen-like states, other vibrations, Auger capture and light, so a real one can be far larger. The carrier is taken to be in its band, though many oxides trap holes by themselves. A host's atom between the sites, with an empty site beside it, has sometimes just swung aside by about 1 Å, with its bonds whole. A small v is a vacancy.", "notes_with_values_in_HSE06_unless_they_name_another_method": ["Some of these results are doubtful; see the notes after them."], "band_gap_eV": {"HSE06": 8.11, "DD-r²SCAN": 10.15, "HISS": 9.45, "r²SCAN": 7.15}, "level_above_valence_band_eV": {"HSE06": 0.41, "DD-r²SCAN": 1.5, "HISS": 0.96, "r²SCAN": -0.13}, "distance_between_the_minima_u½Å": {"HSE06": 2.07, "DD-r²SCAN": 2.33, "HISS": 2.28, "r²SCAN": 1.13}, "longest_move_of_an_atom_Å": {"HSE06": 0.17, "DD-r²SCAN": 0.19, "HISS": 0.2, "r²SCAN": 0.07}, "part_of_each_relaxation_energy_from_ions_beyond_the_cell_eV": 0.39, "states": [{"charge": 2, "net_spin_μB": 3, "structure_in_HSE06": "One Zn lies 0.45 Å from a 6-fold site of Al, with 4 O at 1.86 to 2.07 Å. One La lies 0.57 Å from a 6-fold site of Al, with 10 O at 2.15 to 3.00 Å. Those two atoms are 3.34 Å apart.", "relaxation_is_a_rough_one_from_an_extended_curve_in": "r²SCAN", "relaxation_energy_eV": {"HSE06": 0.95, "DD-r²SCAN": 1.4, "HISS": 1.35, "r²SCAN": 0.53}, "phonon_energy_meV": {"HSE06": 40, "DD-r²SCAN": 43, "HISS": 43, "r²SCAN": 31}, "Huang_Rhys_factor": {"HSE06": 17.0, "DD-r²SCAN": 27.0, "HISS": 26.0, "r²SCAN": 8.0}}, {"charge": 1, "net_spin_μB": 2, "structure_in_HSE06": "One Zn lies 0.31 Å from a 6-fold site of Al, with 6 O at 1.88 to 2.42 Å. One La lies 0.57 Å from a 6-fold site of Al, with 10 O at 2.15 to 2.96 Å. Those two atoms are 3.28 Å apart.", "relaxation_energy_eV": {"HSE06": 1.45, "DD-r²SCAN": 1.71, "HISS": 1.7, "r²SCAN": 0.55}, "phonon_energy_meV": {"HSE06": 48, "DD-r²SCAN": 47, "HISS": 48, "r²SCAN": 33}, "Huang_Rhys_factor": {"HSE06": 26.0, "DD-r²SCAN": 32.0, "HISS": 31.0, "r²SCAN": 8.3}}], "electron_capture": {"reaction": "La_Al–Zn_Al(+2) + e⁻ → La_Al–Zn_Al(+1)", "centre": "attractive", "energy_released_eV": {"HSE06": 7.7, "DD-r²SCAN": 8.65, "HISS": 8.49, "r²SCAN": 7.28}, "barrier_rests_on_an_extended_curve_in": "HSE06, DD-r²SCAN, HISS and r²SCAN", "barrier_on_the_curves_eV": {"HSE06": "over 2.5", "DD-r²SCAN": "over 2.5", "HISS": "over 2.5", "r²SCAN": "over 2.5"}, "Marcus's_barrier_eV": {"HSE06": "over 2.5", "DD-r²SCAN": "over 2.5", "HISS": "over 2.5", "r²SCAN": "over 2.5"}, "emitted_light_eV": {"HSE06": 6.25, "DD-r²SCAN": 6.94, "HISS": 6.78, "r²SCAN": 6.73}, "its_width_at_0_K_eV": {"DD-r²SCAN": 0.75, "HISS": 0.75, "r²SCAN": 0.51}, "absorbed_light_that_frees_the_carrier_eV": {"DD-r²SCAN": 10.06}, "doubts_on_the_cross_section": "In HSE06 the capture releases over three times its relaxation energy, where one vibration gives far too little, and other routes usually take over. An attractive centre often captures much faster through its hydrogen-like states.", "direct_multiphonon_cross_section_at_300_K_cm²": {"HSE06": "under 1e-24", "DD-r²SCAN": "under 1e-24", "HISS": "under 1e-24"}, "in_HSE06": {"coupling_eV_per_u½Å": 0.031, "coupling_taken_at": "La_Al–Zn_Al(+1)", "Sommerfeld_factor_at_300_K": 20.0}}, "hole_capture": {"reaction": "La_Al–Zn_Al(+1) + h⁺ → La_Al–Zn_Al(+2)", "centre": "repulsive", "energy_released_eV": {"HSE06": 0.41, "DD-r²SCAN": 1.5, "HISS": 0.96, "r²SCAN": -0.13}, "barrier_rests_on_an_extended_curve_in": "DD-r²SCAN and HISS", "barrier_on_the_curves_eV": {"DD-r²SCAN": 0.0, "HISS": 0.05}, "Marcus's_barrier_eV": {"HSE06": 0.13, "DD-r²SCAN": 0.0, "HISS": 0.05, "r²SCAN": 0.21}, "emitted_light_eV": {"DD-r²SCAN": 0.09}, "absorbed_light_that_frees_the_carrier_eV": {"HSE06": 1.86, "DD-r²SCAN": 3.21, "HISS": 2.66, "r²SCAN": 0.42}, "doubts_on_the_cross_section": "In HISS the curves cross close to the minimum at which the coupling was taken, where a coupling that is linear in the move vanishes, so the cross-section may be off tenfold or more, mostly by being too small.", "direct_multiphonon_cross_section_at_300_K_cm²": {"HSE06": 1.4e-19, "HISS": 4.3e-19}, "its_range_among_the_hybrids_in_decades": 0.5, "in_HSE06": {"coupling_eV_per_u½Å": 0.064, "coupling_taken_at": "La_Al–Zn_Al(+1)", "Sommerfeld_factor_at_300_K": 0.0013, "coefficient_at_300_K_cm³_per_s": 1.1e-12, "cross_section_cm²": {"150 K": 8e-21, "450 K": 6.9e-19}, "its_activation_energy_near_300_K_eV": 0.11}}, "agreement_between_methods": {"the_level_lies": {"in the gap's lower half": "HSE06, DD-r²SCAN and HISS", "outside the gap": "r²SCAN"}, "the_lower_barrier_on_the_curves_is": {"the hole's": "HSE06, DD-r²SCAN, HISS and r²SCAN"}, "the_electron's_capture_is": {"inverted": "HSE06, DD-r²SCAN, HISS and r²SCAN"}, "the_hole's_capture_is": {"not inverted": "HSE06, HISS and r²SCAN", "inverted": "DD-r²SCAN"}, "range_of_λ_among_the_hybrids_as_percent_of_its_mean": 25}, "atoms_in_HSE06": {"orbital_that_takes_the_carrier": "By Löwdin's projections at x = 0.5 and one k-point, which can make like atoms differ, it has 57% on O7 (mostly p) and 14% on O10 (mostly p), and 4% on the half of the atoms that is furthest from the defect.", "bonds_and_near_distances_that_change_most_Å_from_+2_to_+1": ["O7–Zn1 2.584 → 2.292", "O7–O10 2.43 → 2.66", "Al1–O7 2.164 → 2.008", "Al2–O8 1.903 → 2.037", "Al2–O7 1.971 → 1.856", "O10–Al4 2.067 → 1.974", "Al3–O11 1.871 → 1.962"], "columns": "atom | place at x = 0, in Å from the defect's middle | move to x = 1, in Å | moments at x = 0 and 1, in μB | Bader charges likewise", "nearest_atoms": ["Zn1 | -0.04 1.32 1.03 | 0.05 0.02 -0.14 | 0.02 0.01 | 1.36 1.37", "La1 | 0.04 -1.32 -1.03 | 0.00 0.00 0.00 | 0.06 0.06 | 2.15 2.14", "O1 | 0.81 2.93 1.41 | -0.02 0.03 0.04 | 0.01 0.00 | -1.60 -1.62", "O2 | -1.86 1.23 1.52 | 0.03 0.00 -0.01 | 0.00 0.00 | -1.62 -1.64", "O3 | 1.03 -0.24 1.31 | -0.02 -0.01 0.03 | 0.02 0.01 | -1.60 -1.62", "O4 | -0.91 0.65 -0.72 | -0.08 -0.05 -0.03 | 0.31 0.28 | -1.32 -1.34", "O5 | -1.10 -3.11 -0.74 | 0.00 0.00 0.01 | 0.00 0.00 | -1.62 -1.62", "O6 | 2.23 -1.65 -0.69 | -0.01 0.02 -0.01 | 0.28 0.32 | -1.42 -1.39", "O7 | 1.65 1.21 -0.92 | -0.14 0.04 0.09 | 0.68 0.00 | -1.09 -1.67", "Al1 | -0.05 1.44 -2.23 | 0.06 -0.02 0.08 | 0.01 0.01 | 2.59 2.59", "Al2 | 2.62 -0.08 0.21 | -0.09 0.12 -0.07 | 0.01 0.01 | 2.59 2.59", "Al3 | 2.45 2.78 -1.63 | -0.06 -0.10 0.04 | 0.01 0.00 | 2.59 2.59", "O8 | 3.19 -1.36 1.50 | -0.01 0.02 -0.01 | 0.00 0.00 | -1.72 -1.71", "O9 | 3.97 -2.84 -0.90 | -0.02 0.02 0.02 | 0.55 0.51 | -1.22 -1.26", "O10 | 3.10 1.43 -2.87 | 0.04 0.03 -0.07 | 0.15 0.00 | -1.60 -1.72", "Al4 | 2.35 2.73 -4.29 | 0.03 -0.02 0.03 | 0.00 0.00 | 2.59 2.59", "O11 | 3.11 3.98 -2.92 | 0.00 -0.02 0.01 | 0.00 0.00 | -1.72 -1.72"]}, "curves_in_HSE06": {"columns": "x | Q in u½Å | the cell's energy in eV above its own minimum, of La_Al–Zn_Al(+2) | of La_Al–Zn_Al(+1). Brackets mark a point that the curve leaves out, as one charge's electrons are changing their state there or before it, and a dash one that wasn't obtained.", "points": ["-1.64 | -3.41 | 2.609 | –", "-1.22 | -2.53 | 1.408 | –", "-0.82 | -1.69 | 0.611 | –", "-0.42 | -0.88 | 0.160 | (1.505)", "0.00 | 0.00 | 0.000 | (1.053)", "0.25 | 0.52 | 0.050 | 0.631", "0.50 | 1.04 | 0.187 | 0.285", "0.75 | 1.56 | 0.371 | 0.073", "1.00 | 2.07 | 0.556 | 0.000", "1.35 | 2.80 | (0.820) | 0.148", "1.70 | 3.53 | – | 0.612", "2.05 | 4.25 | – | 1.416", "2.40 | 4.97 | – | 2.623"]}, "host_crystal": {"primitive_cell_Å": ["-4.7596 0.0000 0.0000", "2.3798 -4.1219 0.0000", "-2.3798 1.3740 4.3321"], "supercell_matrix": [[-2, -3, -1], [0, 2, -1], [3, 0, -1]], "nearest_image_Å": 12.7, "means_over_directions_in_r²SCAN": {"optical_permittivity": 3.1, "static_permittivity": 10.1, "mean_longitudinal_optical_phonon_meV": 108}, "masses_of_one_band_and_valley_in_HSE06": {"electron": {"density_of_states": 0.38, "harmonic_mean": 0.38}, "hole": {"density_of_states": 2.1, "harmonic_mean": 0.9}}}, "notes_on_the_results": {"notes_with_values_in_HSE06_unless_they_name_another_method": ["The search for starts, in HSE06 or r²SCAN, met a state well under its own lowest La_Al–Zn_Al(+2), at this charge or another, in which the host had rearranged further or another defect had formed. That state wasn't taken as a start.", "In the search for starts La_Al–Zn_Al(+2) had another spin within 0.1 eV, so its spin is undecided.", "The search for starts, in HSE06 or r²SCAN, met a state well under its own lowest La_Al–Zn_Al(+1), at this charge or another, in which the host had rearranged further or another defect had formed. That state wasn't taken as a start.", "In the search for starts La_Al–Zn_Al(+1) had another spin within 0.1 eV, so its spin is undecided.", "In HSE06, DD-r²SCAN and HISS the carrier changes its orbital on the defect between the minima. The curves keep to one orbital, so barriers beyond that change are less sure.", "In r²SCAN an atom ended over 0.25 Å from its start, so the values are for another structure than HSE06's.", "In r²SCAN the level lies outside the gap, so one of the two charges would give up its carrier to a band."]}, "run_times": ["HSE06 relaxation and search for lower electronic states in our DFT code, 3 runs (190 atoms): 32 to 42 s each on one H100.", "HSE06 in our DFT code: both charges' relaxations, the points of both curves, and the searches for lower electronic states (190 atoms): 205 s on one H100.", "HSE06 relaxation of the perfect supercell, and band edges in the primitive cell, in our DFT code (190 atoms): 22 s on one H200.", "HSE06 electron–phonon couplings with the band edges in our DFT code (190 atoms): 140 s on one H100.", "DD-r²SCAN in our DFT code: both charges' relaxations, the points of both curves, and the searches for lower electronic states (190 atoms): 281 s on one H100.", "DD-r²SCAN relaxation of the perfect supercell, and band edges in the primitive cell, in our DFT code (190 atoms): 14 s on one H200.", "HISS in our DFT code: both charges' relaxations, the points of both curves, and the searches for lower electronic states (190 atoms): 274 s on one H100.", "HISS relaxation of the perfect supercell, and band edges in the primitive cell, in our DFT code (190 atoms): 28 s on one H200.", "r²SCAN in our DFT code: both charges' relaxations, the points of both curves, and the searches for lower electronic states (190 atoms): 929 s on 32 vCPUs (Intel Xeon 6975P-C).", "r²SCAN relaxation of the perfect supercell, and band edges in the primitive cell, in our DFT code (190 atoms): 12 s on 32 vCPUs (AMD EPYC)."]}